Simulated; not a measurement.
{"formula": "Eu4NiTi3O12", "space_group": "P-1", "property": "band gap", "method": {"name": "HSE06, without phonons or spin–orbit coupling", "program": "dft", "known_error": "In our tests on 44 magnetic insulators of 3d metals, HSE06 missed the measured gap, mostly an edge of absorption, by 0.7 eV on average, and was usually too wide."}, "notes": ["The least direct gap is taken within one spin.", "HSE06 can hold up moments and open a false gap in a compound that is really a metal, as many with one d electron or a mixed valence are.", "HSE06 with spin–orbit coupling isn't set up here for magnets.", "Spin–orbit coupling, which is left out, splits a partly filled f shell, and may change this gap markedly.", "Coordinates of k are in the reciprocal axes of the conventional cell.", "The remaining notes are on the crystal's structure and ground state.", "r²SCAN can make the volume of a compound of divalent Eu 5% too small. It also binds trivalent Eu too weakly, by about 0.6 eV for each Eu atom beyond its usual error, in our test against measurement.", "r²SCAN+U can choose the wrong magnetic order, or give one to a crystal that really has none."], "caution": "The crystal's structure or ground state is in some doubt; see the notes after the results.", "structure": {"cell": {"a": 5.467, "b": 5.532, "c": 7.774, "alpha": 90.15, "beta": 90.11, "gamma": 90.08}, "sites": [["Eu", "2i", 0.0078, 0.457, 0.2395], ["Eu", "2i", 0.4943, 0.9649, 0.2405], ["Ni", "1a", 0, 0, 0], ["Ti", "1b", 0, 0, 0.5], ["Ti", "1e", 0.5, 0.5, 0], ["Ti", "1h", 0.5, 0.5, 0.5], ["O", "2i", 0.0728, 0.9839, 0.7396], ["O", "2i", 0.2166, 0.7007, 0.0357], ["O", "2i", 0.2147, 0.7105, 0.4604], ["O", "2i", 0.2891, 0.2145, 0.4608], ["O", "2i", 0.2999, 0.2164, 0.0358], ["O", "2i", 0.4279, 0.4848, 0.7461]], "relaxed_in": "r²SCAN+U (U = 2.4 eV on Ni and 1.4 eV on Ti)", "starting_structure": "a guess, made by putting other elements into another crystal's structure, and relaxing or resizing it with learned potentials"}, "values": {"band_gap_eV": 0.14, "gap_type": "indirect", "valence_top_at": "zone-boundary point k = (0, 0, 0.5)", "conduction_bottom_at": "zone-boundary point k = (0.5, −0.5, 0.5)", "least_direct_gap_eV": 0.22, "least_direct_gap_at": "zone-boundary point k = (0, 0, 0.5)", "band_gap_with_spin_orbit_eV": null, "sizes_of_the_largest_moments_within_atomic_spheres_μB": {"Eu": 6.34, "Ni": 1.7}}, "ground_state": {"method": "r²SCAN+U", "program": "dft", "energy_above_hull_meV_per_atom": 0, "band_gap_eV": 0.0, "magnetic_order": "ferrimagnetic", "kind_of_order_is_decided_in_this_method": false}, "notes_on_the_results": {"notes": ["Both edges belong to the majority spin.", "The remaining notes are on the crystal's structure and ground state.", "The lowest calculated mixture of competing phases rests on the fitted energy of Ni, with which that metal's compounds are usually off by 0.1 eV for each of its atoms, and seldom by over 0.3. Alloys and other metal-rich compounds of Ni are left out in r²SCAN+U, and one of them might lower the mixture.", "Its Eu has a moment of about 6 μB, which marks it as trivalent, or nearly so. The real trivalent ion has no moment in its ground state, since its orbital moment, which is left out here, cancels its spin. r²SCAN+U also puts its one empty majority-spin 4f level at or just above the Fermi level, which closes any real gap or makes it far too narrow.", "The magnetic order is undecided, since the lowest states are too close to rank with confidence.", "The ground state's Fermi level lies less than 0.1 eV below a gap of about 0.5 eV, with 2 holes between them for every 20 atoms. r²SCAN puts europium's filled 4f states too high, which often closes a gap, and then makes its magnetic order unreliable. In that functional the crystal's electrons nearly fill whole bands, so the real one may well be a semiconductor."]}, "run_times": {"this_property": ["HSE06 single point with band energies, 3 runs (20 atoms, 64 k-points, spin-polarised): from 33 min (bands at 5 k-points) to 64 min (bands at 7 k-points) on 16 vCPUs (Intel Xeon), summing to 2.4 h.", "PBEsol+U single point, 2 runs (20 atoms, 12 k-points, spin-polarised): 36 to 38 s each on 4 vCPUs (Intel Xeon).", "PBEsol+U search for the lowest filling of the orbitals (20 atoms, 12 k-points, spin-polarised, light settings): 2.7 min on 4 vCPUs (Intel Xeon).", "Together these used 39 vCPU-hours."]}}